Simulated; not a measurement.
{"formula": "CsYSnBr6", "space_group": "P312", "property": "effective masses", "method": {"name": "r²SCAN+rVV10 without spin–orbit coupling or phonons, as the bare bands' conductivity masses, averaged over each edge's carriers at 300 K", "program": "The DFT code and BoltzTraP2 26.3.1", "known_error": "We have no test on bands as narrow as its holes', whose masses depend strongly on the functional, and whose real carriers often hop as small polarons, while in our tests the electrons' masses of 12 semiconductors were 8% off HSE06's."}, "notes": ["A carrier's mass is the harmonic mean over directions.", "The distance to the next band is the least at one k-point, among the states within 0.1 eV of the edge.", "Spin–orbit coupling on its heavy atoms can change the masses markedly.", "Coordinates of k are in the reciprocal axes of the conventional cell.", "The remaining notes are on the crystal's structure and ground state.", "The gap of a halide in r²SCAN+rVV10 is typically 25 to 35% too narrow, by our tests.", "With spin–orbit coupling a gap in r²SCAN+rVV10 is usually too narrow, so it needn't be nearer the real one than the gap without."], "values": {"electron_mass_mₑ": 2.0, "electron_masses_by_direction_mₑ": {"in the ab plane": 1.7, "along c": 3.8}, "electron_density_of_states_mass_mₑ": 2.6, "effective_density_of_conduction_states_at_300_K_per_cm3": 1.1e+20, "conduction_bottom_at": "near k = (0.67, −0.33, 0.27)", "distance_to_the_next_conduction_band_eV": 0.15, "hole_mass_mₑ": 5.8, "hole_masses_by_direction_mₑ": {"in the ab plane": 4.6, "along c": 12}, "hole_density_of_states_mass_mₑ": 6.4, "effective_density_of_valence_states_at_300_K_per_cm3": 4e+20, "valence_top_at": "near k = (0.67, −0.33, 0.27)", "distance_to_the_next_valence_band_eV": 1.2}, "structure": {"cell": {"a": 7.557, "c": 7.457}, "sites": [["Cs", "1a", 0, 0, 0], ["Y", "1d", "1/3", "2/3", 0.5], ["Sn", "1f", "2/3", "1/3", 0.5], ["Br", "6l", 0.0166, 0.3896, 0.2779]], "relaxed_in": "r²SCAN+rVV10", "starting_structure": "a calculated one from the Alexandria database"}, "ground_state": {"method": "r²SCAN+rVV10", "program": "dft", "energy_above_hull_meV_per_atom": 49, "magnetic_order": "none"}, "run_times": {"this_property": ["r²SCAN+rVV10 single point with band energies, 2 runs (9 atoms, 3×3×3 k-mesh): 8 s (bands at 2 k-points) and 12 s (bands at 24 k-points) on 4 vCPUs (Intel Xeon).", "r²SCAN+rVV10 single point with band energies, 4 runs (9 atoms, 3×3×3 k-mesh): from 11 s (bands at 86 k-points) to 25 s (bands at 320 k-points) on 16 vCPUs (AMD EPYC), summing to 68 s.", "BoltzTraP2, band interpolation and Boltzmann transport (9 atoms, 5 bands, 224 irreducible k-points): 3 s on 4 vCPUs (Intel Xeon).", "Together these used 20 vCPU-minutes."]}}